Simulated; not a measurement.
{"formula": "Bi2Pt2O7", "space_group": "Fd-3m", "property": "point defect", "of": {"defect": "O vacancy", "site": ["O", "8a", 0.125, 0.125, 0.125]}, "method": {"name": "DD-RSH-CAM supercell at one k-point, with the atoms held where r²SCAN left them after a search in PBEsol, and corrected for its size", "program": "VASP 6.6.1, with our DFT code for the band gap and the permittivities, and pydefect 0.10.1 for the correction", "known_error": "Seven anion vacancies' levels were 0.2 eV from measured ones on average."}, "notes": ["Charges from +2 to 0 were calculated, in a supercell of 88 atoms whose images lie 10.4 Å apart. There, at one mean-value k-point, away from Γ, VASP relaxed seven defect structures with PBEsol, and then, with r²SCAN, the best at each charge that the defect held. A relaxation stops, often at its first step in the second functional, once it is predicted to gain under 4 meV more in the first or 8 meV in the second, and that gain is counted. One that runs out of steps may have up to 50 meV left. The size correction (after Kumagai and Oba) uses a static permittivity of 34. Of two sites it is on the one that is lowest at a charge of +2, by 2.12 eV in PBEsol. Its other charges were started only there, and on another site its levels may differ.", "The remaining notes are on the crystal's structure and ground state.", "The ground state's two gaps alone don't show whether spin–orbit coupling has inverted the bands.", "With spin–orbit coupling a gap in r²SCAN is usually too narrow, unless the bands are inverted, so it needn't be nearer the real one than the gap without."], "caution": "Some of these results are doubtful; see the notes after them.", "values": {"host_band_gap_eV": 2.46, "stable_charges": [2, 1, 0], "further_charges_may_be_stable": true, "transition_levels": [{"charges": "+2/+1", "above_valence_band_eV": 1.91, "below_conduction_band_eV": 0.55}, {"charges": "+1/0", "above_valence_band_eV": null, "below_conduction_band_eV": null}]}, "structure": {"origin_choice": 2, "cell": {"a": 10.423}, "sites": [["Bi", "16c", 0, 0, 0], ["Pt", "16d", 0.5, 0.5, 0.5], ["O", "8a", 0.125, 0.125, 0.125], ["O", "48f", 0.4183, 0.125, 0.125]], "relaxed_in": "r²SCAN", "starting_structure": "a calculated one from the Materials Project"}, "ground_state": {"method": "r²SCAN", "program": "our DFT code", "energy_above_hull_meV_per_atom": 11, "magnetic_order": "none"}, "notes_on_the_results": {"notes": ["VASP then ran DD-RSH-CAM on two of the defect's structures and on the perfect cell, with the atoms held. Those are the states that were stable in r²SCAN or might become so, and the hybrid hasn't tested any other charge. The valence-band top is the perfect cell's highest level, moved by r²SCAN's step from its k-point to the true top, and the gap of 2.5 eV is DD-RSH-CAM's by our DFT code. These values leave out spin–orbit coupling, which narrows the ground state's gap by 0.25 eV. DD-RSH-CAM's share of exact exchange falls from 100% at short range to 12% at long range, which is the inverse of the crystal's electronic permittivity, and is half way between at 0.3 Å. Where a band edge is made of d levels whose shell isn't full, DD-RSH-CAM's gap can be far too wide: by 1 to 3 eV in the monoxides from MnO to NiO (Liu et al., 2020, J. Phys.: Condens. Matter 32, 015502). In our tests it is 0.7 eV too wide in TiO₂, whose shell is empty, and in LiCoO₂, whose cobalt has no moment, it is 6.5 eV where HSE06 gives 4.2.", "As the Fermi level rises through the gap, the defect's charge goes from +2 to +1, then 0. (+2/+1) lies 1.91 eV above the valence-band top and 0.55 eV below the conduction-band bottom. (+1/0) isn't settled: at a charge of 0, a further electron may well be held like the one before it, but this method can't show by how much. It isn't known whether the defect can turn negative.", "Counting from the valence-band top, the study from r²SCAN's energies, in HSE06's gap of 2.1 eV, has (+2/+1) at 1.79 eV; (+1/0) not settled. That puts (+2/+1) 0.30 eV below HSE06's conduction-band bottom. That study's energy at a charge of +1 isn't plain r²SCAN's, whose self-interaction tends to spread a carrier. The trapped electron's energy is taken from its orbital, as calculated in the same structure without that carrier. Not all of that study's levels are settled.", "At a charge of +2, its 4 nearest Bi (at first 2.26 Å away) move about 0.1 Å inwards. At a charge of +1, with one unpaired electron and 59% of the atoms' spin on one Pt, its 4 nearest Bi (at first 2.26 Å away) move about 0.1 Å inwards.", "At a charge of +1, DD-RSH-CAM leaves a force of 0.9 eV/Å, net of any in the perfect cell, on an atom, so that state might gain up to some tenths of an eV by relaxing.", "The remaining notes are on the crystal's structure and ground state.", "In our tests on compounds of Rh, Ir, Pd, Pt or Au with oxygen or a halogen, so narrow a gap in r²SCAN was typically 45 to 65% narrower than HSE06's, which may itself be too wide."]}, "run_times": {"this_property": ["Our DFT code, r²SCAN DFPT permittivity and Born charges with their ground state (22 atoms, 5×5×5 k-mesh, further k-points of its own for the field's response): 17 s on 16 vCPUs (AMD EPYC).", "Our DFT code, RPA@r²SCAN dielectric matrix at one q-point with its ground state (22 atoms, 4 k-points, 1,181 empty bands, 150 eV screening cutoff): 1.7 min on 16 vCPUs (Intel Xeon).", "Our DFT code, DD-RSH-CAM single point (22 atoms, 4×4×4 k-mesh): 48 s on 16 vCPUs (Intel Xeon).", "Our DFT code, HSE06 single point (22 atoms, 4×4×4 k-mesh): 23 s on 16 vCPUs (AMD EPYC).", "Our DFT code, r²SCAN single point with band energies (22 atoms, 4×4×4 k-mesh, bands at 4 k-points): 14 s on 4 vCPUs (Intel Xeon).", "Our DFT code, r²SCAN DFPT Γ-point phonons, permittivity and Born charges with their ground state (22 atoms, 5×5×5 k-mesh, further k-points of its own for the field's response): 86 s on 16 vCPUs (AMD EPYC).", "Our DFT code, r²SCAN DFPT Γ-point phonons with their ground state (22 atoms, 7×7×7 k-mesh): 2.9 min on 16 vCPUs (AMD EPYC).", "pydefect, finite-size charge corrections, 10 runs: 1 to 7 s each on 4 vCPUs, summing to 25 s.", "Its runs, timed or not, include those on the perfect crystal, and the semilocal search for the defect's structures."]}}